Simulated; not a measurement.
{"formula": "GdI4", "space_group": "C2/m", "property": "magnetic ground state among collinear orders", "method": {"name": "r²SCAN+rVV10", "program": "dft", "known_error": "On compounds whose moments are Gd's in our tests, it told rightly whether a magnet has a net moment or is an antiferromagnet in 74 of 88, and gave a net moment to 14 of the 68 antiferromagnets. Its competing phases and elements may have used any of our builds. Put on one zero, their energies agreed within 0.13 meV per atom in nine of ten, but about one magnetic run in fifty ended in another state."}, "notes": ["The moments are spins alone, and a site's is that within a sphere whose radius is about 0.4 of its atom's shortest bond.", "The values with spin–orbit coupling rest on a further run, with no atom moved and the spins started along c. All the others leave it out.", "The gap of a halide in r²SCAN+rVV10 is typically 25 to 35% too narrow, by our tests.", "With spin–orbit coupling a gap in r²SCAN+rVV10 is usually too narrow, so it needn't be nearer the real one than the gap without."], "caution": "Some of these results are doubtful; see the notes after them.", "structure": {"cell": {"a": 7.617, "b": 13.097, "c": 10.395, "beta": 101.83}, "sites": [["Gd", "4g", 0, 0.1684, 0], ["I", "4i", 0.107, 0, 0.8274], ["I", "4i", 0.3309, 0, 0.5174], ["I", "8j", 0.126, 0.327, 0.8248]], "relaxed_in": "r²SCAN+rVV10", "starting_structure": "a calculated one from the Open Quantum Materials Database"}, "values": {"magnetic_order": "antiferromagnetic", "kind_of_order_is_decided_in_this_method": true, "net_moment_μB_per_formula_unit": 0.0, "site_moments_μB": {"Gd": [7.01, -7.01]}, "with_spin_orbit": {"sizes_of_spin_moments_μB": {"Gd": 6.98}}, "without_it_on_the_same_k_points": {"sizes_of_spin_moments_μB": {"Gd": 7.01}}, "list_of_orders": [{"order": "spins opposed in all of the Gd–Gd pairs at 4.37 Å, all at 4.41 Å and all at 10.39 Å", "energy_meV_per_magnetic_atom": -1.0}, {"order": "the ground state's order (spins opposed in all of the Gd–Gd pairs at 4.37 Å, all at 4.41 Å and none at 10.39 Å)", "energy_meV_per_magnetic_atom": -1.0}, {"order": "spins opposed in half of the Gd–Gd pairs at 4.37 Å, all at 4.41 Å and none at 10.39 Å", "energy_meV_per_magnetic_atom": -0.7}, {"order": "spins opposed in half of the Gd–Gd pairs at 4.37 Å, all at 4.41 Å and all at 10.39 Å", "energy_meV_per_magnetic_atom": -0.7}, {"order": "parallel spins", "energy_meV_per_magnetic_atom": 0}]}, "ground_state": {"method": "r²SCAN+rVV10", "program": "dft", "energy_above_hull_meV_per_atom": 71}, "notes_on_the_results": {"notes": ["By their coarse meshes of k-points, the list's energies can be several meV off.", "The crystal's relaxation moved far from the starting structure.", "Spins are opposed in all of the Gd–Gd pairs at 4.37 Å and in all at 4.41 Å. The spins form alternating (110) layers, 2.2 to 4.3 Å apart.", "This is the lowest state found from 17 collinear starts. The list's distances and energies, per Gd, are from rougher runs with fewer k-points, on the structure relaxed from parallel spins. With the full k-points, and relaxed only where that promised a gain, this state lies 1.0 meV per Gd below parallel spins. Relaxing this order promised next to no gain, so its structure is the one to which the parallel start relaxed. The list leaves out further states, from −0.7 up."]}}